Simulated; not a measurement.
{"material": "amorphous Si₀.₅Ti₀.₅O₁.₂₂N₀.₅₂ on InGaP₂", "family": "amorphous insulators on silicon, germanium and other cubic channels", "design": {"channel": "InGaP2", "host": "Ti", "guest": "Si", "share": 0.5, "nitrogen": 0.3}, "what": "one cell of amorphous Si₀.₅Ti₀.₅O₁.₂₂N₀.₅₂", "formula": "Ti21N22O51Si21", "method": "Quenched from the melt with the learned potential PET-MAD, which also gave the vibrations, and relaxed with its cell in r²SCAN (our DFT code). The gap with vibrations is from one snapshot, so its difference from the gap at rest is noisy. A gap is at Γ. It passes over one filled level for every 20 anions, and up to as many empty ones that are spread over fewer than ten atoms. The optical permittivity is from r²SCAN in VASP.", "check_against_measurements": {"summary": "This method failed its check, against internal photoemission from one group on 12 channels and photoemission from seven groups on silicon. Between channels, a change in the insulator's conduction edge over the channel's valence edge was 0.68 eV off (root mean square), where 0.5 was allowed and predicting no change gives 0.70. A change of insulator was 0.69 eV off for electrons, against 0.64, and 0.87 for holes, against 0.92. Without silica, both were about twice as far off as predicting no change. Against internal photoemission, the conduction edges of insulators other than silica lay 0.5 eV too low on silicon, on average, and 0.5 eV too high on germanium. Barriers for holes were 0.7 eV too high on average, and Al₂O₃'s and HfO₂'s on silicon 0.9 to 2.3 eV too high. Nine of the alloy channels weren't compared, SiGe among them. The channel's gap, which the barrier for electrons subtracts, is unchecked, as are the density, the permittivity and the bonds.", "properties": {}}, "caveats": ["By our own rule, a cell is partly crystallised if its cations' strongest Bragg peak is over half a perfect crystal's. Glassy ones have 0.15 to 0.4 of it, and some lie between.", "The hybrid's gaps of these glasses can miss those of real films by about 2 eV either way. Silica's is 9.9 eV against a measured 8.9 (Afanas'ev and Stesmans, 2000)."], "quench_ps": 13.8, "partly_crystallised": false, "density_g_cm3": 2.887, "optical_permittivity_zz": 3.933, "gap_ev": {"r2scan": 2.437, "hse06": 3.467, "dielectric_dependent_pbe0": 4.269, "dielectric_dependent_pbe0_with_vibrations": 4.423}, "cations": {"Si": {"anions_around": 4.0, "median_bond_angstrom": 1.652}, "Ti": {"anions_around": 4.905, "median_bond_angstrom": 1.937}}, "largest_force_left_ev_angstrom": 0.045, "structure_from_learned_potential": {"lattice_angstrom": [[11.628, 0.0, 0.0], [0.0, 11.628, 0.0], [0.0, 0.0, 11.628]], "sites_fractional": [["N", 0.7056, 0.982, 0.1336], ["Ti", 0.3731, 0.8399, 0.5722], ["Ti", 0.3037, 0.0322, 0.725], ["O", 0.8442, 0.9372, 0.4679], ["O", 0.3015, 0.147, 0.5825], ["N", 0.8714, 0.2238, 0.0844], ["O", 0.4768, 0.8694, 0.2174], ["Si", 0.7535, 0.6563, 0.37], ["O", 0.091, 0.5097, 0.4982], ["N", 0.2519, 0.2908, 0.3519], ["N", 0.1539, 0.1002, 0.7374], ["O", 0.2618, 0.484, 0.9233], ["O", 0.7091, 0.7458, 0.2692], ["O", 0.117, 0.7046, 0.4041], ["N", 0.3192, 0.9513, 0.8768], ["Ti", 0.0745, 0.9236, 0.6479], ["O", 0.272, 0.536, 0.3611], ["O", 0.9865, 0.3502, 0.8951], ["O", 0.5301, 0.5489, 0.1409], ["Ti", 0.3566, 0.9312, 0.2897], ["Ti", 0.1409, 0.164, 0.5838], ["Si", 0.9977, 0.7716, 0.4355], ["Ti", 0.7182, 0.5722, 0.1354], ["O", 0.6495, 0.1933, 0.0299], ["Si", 0.3361, 0.8078, 0.889], ["O", 0.3019, 0.6202, 0.1427], ["Si", 0.7517, 0.292, 0.0217], ["Si", 0.1358, 0.5687, 0.3803], ["Si", 0.1708, 0.2212, 0.2564], ["O", 0.0139, 0.8846, 0.3466], ["N", 0.406, 0.5246, 0.7515], ["O", 0.1643, 0.4741, 0.7207], ["O", 0.8729, 0.6027, 0.132], ["O", 0.6841, 0.0891, 0.6784], ["N", 0.5597, 0.3454, 0.6975], ["Si", 0.1462, 0.4207, 0.5912], ["O", 0.2372, 0.8962, 0.6498], ["O", 0.3695, 0.7636, 0.7572], ["O", 0.9927, 0.9591, 0.1378], ["Ti", 0.5876, 0.9752, 0.7138], ["N", 0.0834, 0.2909, 0.1608], ["Si", 0.2851, 0.4502, 0.7894], ["N", 0.0626, 0.3012, 0.5783], ["O", 0.3205, 0.3137, 0.7852], ["Si", 0.3818, 0.1909, 0.1221], ["N", 0.5011, 0.1291, 0.1861], ["N", 0.7023, 0.418, 0.0835], ["O", 0.7697, 0.3129, 0.8849], ["Ti", 0.9436, 0.045, 0.42], ["Si", 0.4178, 0.1112, 0.5154], ["Si", 0.5665, 0.3557, 0.553], ["Si", 0.031, 0.086, 0.8207], ["N", 0.4857, 0.2461, 0.4826], ["O", 0.4058, 0.3267, 0.1132], ["O", 0.8847, 0.6944, 0.4041], ["Ti", 0.557, 0.4761, 0.8068], ["O", 0.6407, 0.3071, 0.2821], ["Si", 0.6021, 0.0755, 0.0909], ["Ti", 0.2198, 0.6017, 0.0126], ["O", 0.2802, 0.3979, 0.5603], ["O", 0.6097, 0.8699, 0.8333], ["O", 0.4078, 0.0671, 0.382], ["O", 0.6511, 0.9022, 0.5893], ["N", 0.8584, 0.3675, 0.6772], ["O", 0.645, 0.0764, 0.4071], ["Ti", 0.8958, 0.3053, 0.5438], ["Si", 0.886, 0.3053, 0.8027], ["O", 0.0629, 0.1169, 0.9536], ["O", 0.0543, 0.541, 0.2702], ["O", 0.0091, 0.8038, 0.5703], ["O", 0.3694, 0.1559, 0.9869], ["O", 0.5248, 0.9987, 0.0017], ["Ti", 0.5546, 0.1726, 0.3379], ["O", 0.5182, 0.3744, 0.9163], ["Si", 0.5845, 0.7535, 0.912], ["O", 0.0742, 0.565, 0.0469], ["Ti", 0.347, 0.3801, 0.4188], ["N", 0.4637, 0.0991, 0.7915], ["O", 0.0504, 0.7458, 0.1725], ["Ti", 0.7308, 0.0256, 0.5352], ["O", 0.5122, 0.4821, 0.5099], ["O", 0.4827, 0.6566, 0.3584], ["O", 0.9236, 0.1684, 0.7848], ["Ti", 0.9407, 0.2481, 0.2546], ["N", 0.8663, 0.102, 0.2798], ["Ti", 0.4667, 0.2654, 0.8078], ["O", 0.4541, 0.4289, 0.2945], ["N", 0.4438, 0.9867, 0.6003], ["Si", 0.5355, 0.6216, 0.4834], ["N", 0.8749, 0.3436, 0.3646], ["Ti", 0.5431, 0.3951, 0.1542], ["O", 0.6717, 0.6553, 0.4835], ["O", 0.8584, 0.146, 0.5195], ["O", 0.2256, 0.7381, 0.9329], ["O", 0.34, 0.8503, 0.4214], ["O", 0.2659, 0.1423, 0.1844], ["Si", 0.4212, 0.0439, 0.921], ["Si", 0.4573, 0.6569, 0.7238], ["Ti", 0.6326, 0.8315, 0.1605], ["Si", 0.0735, 0.8758, 0.2151], ["O", 0.0684, 0.1561, 0.3318], ["Si", 0.7375, 0.3892, 0.3554], ["N", 0.0665, 0.0327, 0.5333], ["N", 0.4658, 0.6992, 0.5839], ["Ti", 0.8597, 0.0482, 0.1376], ["O", 0.4495, 0.7703, 0.9606], ["O", 0.2106, 0.9061, 0.2249], ["O", 0.6944, 0.3616, 0.4909], ["Ti", 0.023, 0.2564, 0.0159], ["Si", 0.0084, 0.6131, 0.1588], ["O", 0.9973, 0.9538, 0.7853], ["N", 0.658, 0.7297, 0.0389], ["Ti", 0.4033, 0.5739, 0.254], ["N", 0.7274, 0.5269, 0.3031], ["N", 0.5803, 0.6439, 0.8101]]}, "structure_after_r2scan": {"lattice_angstrom": [[11.493, -0.129, -0.152], [-0.129, 11.54, 0.169], [-0.152, 0.169, 11.8]], "sites_fractional": [["N", 0.6999, 0.976, 0.1392], ["Ti", 0.3748, 0.8427, 0.5684], ["Ti", 0.3034, 0.0264, 0.7238], ["O", 0.8401, 0.9361, 0.4714], ["O", 0.3014, 0.1485, 0.5849], ["N", 0.8699, 0.2203, 0.0852], ["O", 0.4722, 0.8621, 0.2145], ["Si", 0.7557, 0.6544, 0.3672], ["O", 0.0926, 0.5126, 0.4933], ["N", 0.252, 0.2931, 0.3526], ["N", 0.1536, 0.0979, 0.7367], ["O", 0.2589, 0.4718, 0.9213], ["O", 0.7111, 0.7458, 0.2659], ["O", 0.1246, 0.7102, 0.4017], ["N", 0.3166, 0.9441, 0.8734], ["Ti", 0.0722, 0.9227, 0.6473], ["O", 0.2763, 0.5405, 0.3614], ["O", 0.9826, 0.3483, 0.8978], ["O", 0.531, 0.5515, 0.1416], ["Ti", 0.3641, 0.9416, 0.2845], ["Ti", 0.14, 0.1685, 0.5866], ["Si", 0.0035, 0.7711, 0.4342], ["Ti", 0.72, 0.5763, 0.1318], ["O", 0.6419, 0.1923, 0.0446], ["Si", 0.3403, 0.8009, 0.8799], ["O", 0.3022, 0.6148, 0.1356], ["Si", 0.7471, 0.2906, 0.025], ["Si", 0.1405, 0.5739, 0.3782], ["Si", 0.169, 0.2243, 0.2575], ["O", 0.0138, 0.8883, 0.3473], ["N", 0.4086, 0.5289, 0.7558], ["O", 0.1663, 0.4788, 0.7148], ["O", 0.8748, 0.6063, 0.1324], ["O", 0.6847, 0.0943, 0.6763], ["N", 0.5636, 0.3544, 0.6944], ["Si", 0.1463, 0.4239, 0.5891], ["O", 0.2364, 0.8943, 0.6458], ["O", 0.3816, 0.7698, 0.75], ["O", 0.9925, 0.9708, 0.1434], ["Ti", 0.5891, 0.9797, 0.7196], ["N", 0.0822, 0.2936, 0.159], ["Si", 0.2856, 0.4503, 0.7886], ["N", 0.0576, 0.3038, 0.5805], ["O", 0.3185, 0.3132, 0.7792], ["Si", 0.3769, 0.182, 0.1238], ["N", 0.4896, 0.1086, 0.1934], ["N", 0.7016, 0.4181, 0.083], ["O", 0.764, 0.3038, 0.8884], ["Ti", 0.9396, 0.048, 0.4217], ["Si", 0.4167, 0.1157, 0.5195], ["Si", 0.5715, 0.3602, 0.5515], ["Si", 0.0312, 0.0823, 0.8209], ["N", 0.4892, 0.2486, 0.4858], ["O", 0.4143, 0.3172, 0.1139], ["O", 0.89, 0.6912, 0.4007], ["Ti", 0.5637, 0.4781, 0.8061], ["O", 0.6384, 0.3038, 0.2854], ["Si", 0.5939, 0.0689, 0.0985], ["Ti", 0.2202, 0.5926, 0.0052], ["O", 0.2792, 0.3961, 0.5591], ["O", 0.6176, 0.8765, 0.8416], ["O", 0.4033, 0.0758, 0.3877], ["O", 0.651, 0.8994, 0.6038], ["N", 0.8515, 0.3622, 0.6801], ["O", 0.6405, 0.0718, 0.412], ["Ti", 0.8886, 0.3057, 0.5488], ["Si", 0.8803, 0.2998, 0.8068], ["O", 0.0649, 0.1141, 0.9518], ["O", 0.0596, 0.546, 0.2674], ["O", 0.013, 0.8004, 0.5668], ["O", 0.3563, 0.1434, 0.9938], ["O", 0.5194, 0.9946, 0.0051], ["Ti", 0.5494, 0.1683, 0.3417], ["O", 0.5192, 0.3675, 0.9064], ["Si", 0.591, 0.7529, 0.9109], ["O", 0.0721, 0.5717, 0.0449], ["Ti", 0.3473, 0.3836, 0.4206], ["N", 0.4612, 0.0997, 0.7976], ["O", 0.051, 0.7549, 0.1711], ["Ti", 0.7295, 0.0211, 0.5399], ["O", 0.5146, 0.4854, 0.5059], ["O", 0.4849, 0.6613, 0.3547], ["O", 0.9214, 0.1647, 0.7872], ["Ti", 0.9382, 0.2513, 0.2532], ["N", 0.8572, 0.1047, 0.283], ["Ti", 0.4666, 0.2656, 0.797], ["O", 0.452, 0.4294, 0.294], ["N", 0.4452, 0.9909, 0.6044], ["Si", 0.5374, 0.6271, 0.4803], ["N", 0.8766, 0.3423, 0.3634], ["Ti", 0.5452, 0.3967, 0.161], ["O", 0.6768, 0.6571, 0.4795], ["O", 0.8564, 0.1456, 0.5219], ["O", 0.2288, 0.7228, 0.9139], ["O", 0.35, 0.8595, 0.42], ["O", 0.2601, 0.1432, 0.1905], ["Si", 0.4147, 0.0414, 0.9238], ["Si", 0.465, 0.6608, 0.7199], ["Ti", 0.6261, 0.8253, 0.1596], ["Si", 0.0738, 0.8831, 0.2188], ["O", 0.0642, 0.1591, 0.3316], ["Si", 0.7394, 0.3894, 0.3546], ["N", 0.0666, 0.0354, 0.5327], ["N", 0.469, 0.701, 0.5798], ["Ti", 0.8537, 0.0496, 0.1443], ["O", 0.4535, 0.7622, 0.9549], ["O", 0.2135, 0.9126, 0.2287], ["O", 0.6998, 0.3656, 0.4902], ["Ti", 0.0226, 0.2508, 0.0165], ["Si", 0.013, 0.6199, 0.1562], ["O", 0.9941, 0.9511, 0.781], ["N", 0.6616, 0.726, 0.0403], ["Ti", 0.4058, 0.5762, 0.2504], ["N", 0.7257, 0.5268, 0.3014], ["N", 0.5897, 0.6479, 0.8076]]}, "run_times": ["r²SCAN and HSE06 on the channel's crystal in our DFT code (8 atoms): 85 s on 16 vCPUs (Intel Xeon).", "melt, quench and vibrations of the glass with PET-MAD, 6 runs (115 atoms): 1,496 to 3,101 s each on 4 vCPUs (AMD EPYC).", "r²SCAN relaxation of the glass in our DFT code, 6 runs (115 atoms): 349 to 1,073 s each on 16 vCPUs (Intel Xeon).", "levels of the glass in our DFT code, once with HSE06 and twice with dielectric-dependent PBE0, 6 runs (115 atoms): 582 to 804 s each on 16 vCPUs (Intel Xeon).", "melt and quench of the insulator on the channel with PET-MAD, 10 runs (241 atoms): 625 to 1,534 s each on 16 vCPUs (AMD EPYC, Intel Xeon).", "r²SCAN relaxation of the stack in our DFT code, 10 runs (241 atoms): 265 to 491 s each on 16 vCPUs (Intel Xeon)."]}